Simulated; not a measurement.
{"formula": "Ba2AgAu4In3", "space_group": "P-4m2", "property": "Bader charges", "method": {"name": "r²SCAN, with Bader's analysis of the density", "program": "our DFT code", "known_error": "In our tests on over 100 crystals, our DFT code's and VASP's mean charges of an element differed by 0.01 e in the median, and by about 0.3 e at most, in perchlorates, where our DFT code's match a calculation with all the electrons."}, "notes": ["Sites are numbered by element in the order of the structure's list, and are given only where an element's atoms differ by 0.05 e or more.", "A Bader charge is not an oxidation state: in a salt it's usually smaller, and in an alloy it also counts how the atoms share the space.", "Our own script averages the atoms' charges, and gives any maximum of the density on a bond between two like atoms of a non-metal or metalloid to those atoms.", "Electrons between the atoms, as in an electride, count as an atom's unless the density has a maximum there.", "The values leave out spin–orbit coupling."], "structure": {"cell": {"a": 4.849, "c": 11.089}, "sites": [["Ba", "2g", 0, 0.5, 0.25], ["Ag", "1a", 0, 0, 0], ["Au", "1c", 0.5, 0.5, 0.5], ["Au", "1d", 0, 0, 0.5], ["Au", "2g", 0, 0.5, 0.8695], ["In", "1b", 0.5, 0.5, 0], ["In", "2g", 0, 0.5, 0.6207]], "relaxed_in": "r²SCAN", "starting_structure": "a calculated one from the Alexandria database"}, "values": {"mean_charges_e": {"Ba": 1.35, "Ag": -0.11, "Au": -0.95, "In": 0.4}, "charges_of_unlike_sites_e": {"Au1": -0.9, "Au2": -0.91, "Au3": -0.99, "In1": 0.34, "In2": 0.43}, "mean_basin_volumes_Å3": {"Ba": 27.5, "Ag": 22.7, "Au": 28.9, "In": 22.4}}, "ground_state": {"method": "r²SCAN", "program": "our DFT code", "energy_above_hull_meV_per_atom": 35, "magnetic_order": "none"}, "run_times": {"this_property": ["Our DFT code, r²SCAN single point with Bader charges (10 atoms, 384 k-points): 33 s on 4 vCPUs (AMD EPYC)."]}}